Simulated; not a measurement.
{"formula": "ZnB2O4", "space_group": "C2/c", "property": "electric field gradients and quadrupole couplings", "method": {"name": "r²SCAN", "program": "dft", "known_error": "In our tests on 74 crystals, 83 quadrupole couplings of various elements lay typically 10% from the measured ones, and within 25% four times in five, though small ones can be far off."}, "notes": ["The gradients are for atoms at rest. Vzz is the tensor's principal value of largest size. A coupling is the size of eQVzz/h, for the isotope's tabulated quadrupole moment Q (Stone, IAEA, INDC(NDS)-0833, 2021). A site's number counts its element's sites in the structure's order.", "The remaining notes are on the crystal's structure and ground state.", "The gap in r²SCAN is typically 20 to 30% too narrow, by our tests."], "values": {"sites": {"Zn": {"Vzz_1e21_V_per_m2": -6.78, "asymmetry": 0.27, "isotope": "67Zn", "quadrupole_coupling_size_MHz": 20.0, "highest_NQR_line_MHz": 5.92}, "B": {"Vzz_1e21_V_per_m2": -0.52, "asymmetry": 0.75, "Vzz_axis": "at 30° to its shortest bond (to O)", "isotope": "11B", "quadrupole_coupling_size_MHz": 0.507, "highest_NQR_line_MHz": 0.276}, "O1": {"Vzz_1e21_V_per_m2": -10.4, "asymmetry": 0.72, "isotope": "17O", "quadrupole_coupling_size_MHz": 6.44, "highest_NQR_line_MHz": 1.79}, "O2": {"Vzz_1e21_V_per_m2": -7.86, "asymmetry": 0.1, "isotope": "17O", "quadrupole_coupling_size_MHz": 4.87, "highest_NQR_line_MHz": 1.46}}}, "structure": {"cell": {"a": 9.25, "b": 5.736, "c": 4.398, "beta": 106.01}, "sites": [["Zn", "4e", 0, 0.1822, 0.25], ["B", "8f", 0.19, 0.3914, 0.8811], ["O", "8f", 0.1427, 0.4159, 0.5423], ["O", "8f", 0.1435, 0.1575, 0.9827]], "relaxed_in": "r²SCAN", "starting_structure": "a calculated one from the Open Quantum Materials Database"}, "ground_state": {"method": "r²SCAN", "program": "dft", "energy_above_hull_meV_per_atom": 62, "magnetic_order": "none"}, "notes_on_the_results": {"notes": ["By Löwdin's projections, B's p orbital along the axis of Vzz holds 0.61 electrons, and the two across it 0.57 each on average. These counts move charge from anions to cations, so they compare only between sites with like neighbours, and to about 0.03 electron. In our tests an imbalance of under 0.2 electron followed the gradient poorly."]}, "run_times": {"this_property": ["r²SCAN single point with electric field gradients (14 atoms, 324 k-points): 13 s on 4 vCPUs (AMD EPYC).", "r²SCAN single point (14 atoms, 324 k-points): 20 s on 4 vCPUs (AMD EPYC).", "Together these used 2.2 vCPU-minutes."]}}